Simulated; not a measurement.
{"material": "amorphous Hf₈₂W₁₈ oxide", "family": "optical oxide films and glasses", "design": {"base": "Hf", "second": "W", "second_percent": 18, "third": null, "third_percent": 0, "fourth": null, "fourth_percent": 0}, "nominal_atomic_percent": {"Hf": 25.79, "O": 68.55, "W": 5.66}, "method": "The learned potential PET-MAD-S 1.6 cooled 6 melts of about 101 atoms (starting temperature 4400 to 4500 K) at 96 to 99 K/ps, with its pressure corrected to DFT's, to 45% of their starting temperature, and then to 300 K in a few ps. r²SCAN+rVV10 then relaxed each glass's atoms and volume at 0 K. Springs kept the hot anions from pairing. So fast a quench leaves more disorder than a real glass has, and the composition may really crystallise or unmix. VASP then calculated the cells in r²SCAN+rVV10 at one k-point, without spin. A cell counts as relaxed if no force is over 0.15 eV/Å. A learned potential proposes how the ions follow a strain or a field, and directions in which it slides are pinned. That can leave one cell's modulus a fifth too high. The moduli are Voigt's averages, an upper bound. Neighbours are counted within 1.32 times the cation's usual distance to its three nearest anions, and their means are over the cations. The mean bond length averages each kind of bond's median. The formation energy is from the elements' crystals and molecules, whose runs had their own cutoff and k-meshes, with no correction. The electrons' responses are plain r²SCAN's. The spectrum is of independent electrons on a finer mesh, with the empty bands raised by HSE06's shift. Tauc's line is fitted where α is 30,000 to 200,000 per cm, and no gap is given where it ends well below the cells' lowest transitions. The index is at 633 nm, from ε∞ in a finite field, with that spectrum's dispersion.", "check_against_measurements": {"summary": "Against measurements on dense films and bulk glasses of oxides and oxynitrides, this method's mean error, and its root-mean-square error in a change, were: density 1% low and 5% (45 cases); Young's modulus 18% low and 21% (29 cases); index 1% high and 3% (34 cases); dielectric constant κ 3% low and 37% (76 cases); Tauc gap 13% low and 23% (31 cases, and 1 with no value). Over amorphous materials of all sorts, they were 1% high and 2% for 50 bond lengths, and 1% high and 13% for 53 coordination numbers. No formation energy or thermal conductivity was compared.", "properties": {"density": {"bar": "met", "least_change_taken_as_resolved": "12%"}, "Young's modulus": {"bar": "missed, with an error in a change of 21% (23% among films), against a bar of 11% and 64% for predicting no change", "least_change_taken_as_resolved": "26%"}, "refractive index": {"bar": "missed, with an error in a change of 4.1% among films, against a bar of 3.5% and 19% for predicting no change", "least_change_taken_as_resolved": "7%"}, "dielectric constant κ": {"bar": "missed, with an error in a change of 37% (45% among films), against a bar of 15% and 90% for predicting no change", "least_change_taken_as_resolved": "57%"}, "Tauc gap": {"bar": "missed, with an error in a change of 23%, against a bar of 9% and 39% for predicting no change", "least_change_taken_as_resolved": "26%"}, "mean bond length": {"bar": "missed, with an error in a change of 2.7% among films, against a bar of 2% and 22% for predicting no change", "least_change_taken_as_resolved": "4%"}, "mean coordination number": {"bar": "missed, with an error in a change of 13% (15% among films), against a bar of 10% and 69% for predicting no change", "least_change_taken_as_resolved": "17%"}}}, "density_g_per_cm3": {"mean": 8.343, "standard_error": 0.154, "cells": 6}, "youngs_modulus_gpa": {"mean": 108.169, "standard_error": 7.742, "cells": 6}, "refractive_index": {"mean": 2.054, "standard_error": 0.026, "cells": 4}, "static_dielectric_constant": {"mean": 16.166, "standard_error": 0.709, "cells": 4}, "tauc_gap_ev": {"mean": 4.278, "standard_error": 0.025, "cells": 4}, "mean_coordination": {"mean": 6.105, "standard_error": 0.046, "cells": 6}, "mean_bond_length_angstrom": {"mean": 2.06, "standard_error": 0.003, "cells": 6}, "formation_energy_ev_per_atom": {"mean": -3.369, "standard_error": 0.017, "cells": 6}, "reuss_lower_bound_on_youngs_modulus_gpa": 97.671, "neighbours": {"Hf": {"O": {"number": 6.25, "median_distance_angstrom": 2.098}}, "O": {"Hf": {"number": 2.355, "median_distance_angstrom": 2.098}, "W": {"number": 0.447, "median_distance_angstrom": 1.856}}, "W": {"O": {"number": 5.441, "median_distance_angstrom": 1.856}}}, "spectrum": {"note": "Near and below the gap it includes the defect states that so fast a quench leaves.", "photon_energy_ev": [3.3, 3.8, 4.3, 4.8, 5.3, 5.8, 6.3, 6.8, 7.3], "epsilon_2": [0.0, 0.0, 0.023, 0.375, 1.191, 2.077, 2.626, 2.984, 3.692]}, "notes_on_the_results": {"remarks": ["HSE06's highest filled and lowest empty levels at Γ, which may be a defect's, lie 4.42, 4.11, 4.30, 4.17 eV apart in the cells. It puts the six levels on each side of the gap 1.07 eV further apart, on average, than r²SCAN does.", "Tauc's line is fitted to the cells' mean r²SCAN spectrum of independent electrons, raised by that much, where α is 30,000 to 200,000 cm⁻¹. α first reaches 10,000 cm⁻¹ at 4.55 eV and 100,000 cm⁻¹ at 5.20 eV.", "The cells' own indices are 2.106, 2.002, 2.089, 2.016, and those cells' mean density is 8.402 g/cm³."]}, "run_times": ["melt and quench on the learned potential PET-MAD-S 1.6 (with VASP's single points, to correct its pressure), 2 runs (102 atoms): 9,828 to 10,157 s each on 4 vCPUs (AMD EPYC).", "r²SCAN+rVV10 relaxation in VASP, 6 runs (98 to 102 atoms): 421 to 1,506 s each on 16 vCPUs (AMD EPYC, Intel Xeon).", "r²SCAN response to a field in VASP, 4 runs (98 to 102 atoms): 1,253 to 3,236 s each on 16 vCPUs (AMD EPYC, Intel Xeon).", "r²SCAN+rVV10 force constants in VASP, 4 runs (98 to 102 atoms): 742 to 1,109 s each on 16 vCPUs (AMD EPYC).", "r²SCAN+rVV10 elastic constants in VASP, 6 runs (98 to 102 atoms): 1,043 to 2,907 s each on 16 vCPUs (AMD EPYC, Intel Xeon).", "HSE06 levels in VASP, 4 runs (98 to 102 atoms): 247 to 377 s each on 16 vCPUs (Intel Xeon).", "r²SCAN optical spectrum in VASP, 4 runs (98 to 102 atoms): 633 to 1,374 s each on 16 vCPUs (AMD EPYC, Intel Xeon).", "melt and quench on the learned potential PET-MAD-S 1.6, 4 runs (98 to 102 atoms): 9,633 to 11,331 s each on 4 vCPUs (AMD EPYC).", "r²SCAN response to a field in VASP (again, by damped steps, as the Born charges had missed their sum rule) (102 atoms): 4,124 s on 16 vCPUs (AMD EPYC)."]}